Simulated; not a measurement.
{"formula": "Ba2SeF2", "space_group": "Fddd", "property": "electric field gradients and quadrupole couplings", "method": {"name": "r²SCAN+rVV10", "program": "dft", "known_error": "In our tests on 74 crystals, 83 quadrupole couplings of various elements lay typically 10% from the measured ones, and within 25% four times in five, though small ones can be far off."}, "notes": ["The gradients are for atoms at rest. Vzz is the tensor's principal value of largest size. A coupling is the size of eQVzz/h, for the isotope's tabulated quadrupole moment Q (Stone, IAEA, INDC(NDS)-0833, 2021).", "The remaining notes are on the crystal's structure and ground state.", "The gap in r²SCAN+rVV10 is typically 20 to 30% too narrow, by our tests."], "caution": "Some of these results are doubtful; see the notes after them.", "structure": {"origin_choice": 2, "cell": {"a": 8.483, "b": 11.006, "c": 11.098}, "sites": [["Ba", "16g", 0.125, 0.125, 0.4138], ["Se", "8a", 0.125, 0.125, 0.125], ["F", "16f", 0.125, 0.5006, 0.125]], "relaxed_in": "r²SCAN+rVV10", "starting_structure": "a calculated one from the Alexandria database"}, "values": {"sites": {"Ba": {"Vzz_1e21_V_per_m2": 8.78, "asymmetry": 0.15, "Vzz_axis": "at 84° to its shortest bond (to F)", "isotope": "137Ba", "quadrupole_coupling_size_MHz": 50.1, "highest_NQR_line_MHz": 25.1}, "Se": {"Vzz_1e21_V_per_m2": -7.87, "asymmetry": 0.28}, "F": {"Vzz_1e21_V_per_m2": -1.2, "asymmetry": 0.97}}}, "ground_state": {"method": "r²SCAN+rVV10", "program": "dft", "energy_above_hull_meV_per_atom": 78, "magnetic_order": "none"}, "notes_on_the_results": {"notes": ["Where the asymmetry is near 1, Vzz's sign and axis say little."]}, "run_times": {"this_property": ["r²SCAN+rVV10 single point with electric field gradients (10 atoms, 192 k-points): 14 s on 4 vCPUs (AMD EPYC)."]}}